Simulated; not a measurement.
{"formula": "Ti3NSe", "space_group": "Cmcm", "property": "relaxed structure and formation energy", "method": {"name": "r²SCAN", "program": "dft", "known_error": "On compounds other than oxides and halides in our tests, it missed measured formation enthalpies by 0.06 eV per atom and volumes by 1.6% on average. Its competing phases and elements may have used any of our builds. Put on one zero, their energies agreed within 0.13 meV per atom in nine of ten, but about one magnetic run in fifty ended in another state."}, "notes": ["A learned potential took the relaxation's first steps, and DFT finished it. No distortion of lower symmetry was looked for, except any that an order of spins or orbitals brings, so the crystal may be unstable against one.", "The hull is built from a list of measured and predicted phases of these elements, in the same method. Most of those were relaxed by a learned potential and then loosely by DFT, which in a few left the potential's cell as it was.", "In our tests the cohesive energies of 22 transition metals missed by 0.4 eV per atom on average, and a compound carries its elements' errors in proportion.", "The states at the Fermi level are averaged over about 0.1 eV.", "A label such as Ti1 counts that element's sites, in the structure's order.", "The formation energy is relative to ω-Ti (lower in r²SCAN than its usual form), N₂ molecules and trigonal Se.", "Our list of phases has no other structure of this formula, so none was compared."], "values": {"formation_energy_eV_per_atom": -1.342, "energy_above_hull_meV_per_atom": 45, "cohesive_energy_eV_per_atom": 5.62, "band_gap_eV": 0.0, "states_at_fermi_level_per_eV_per_atom": 0.71, "unenhanced_sommerfeld_coefficient_mJ_per_K2_per_mol_of_atoms": 1.67, "density_g_per_cm3": 5.86, "volume_Å3_per_atom": 13.4, "magnetic_order": "none", "dimensions_of_bonding": 3, "is_polar": false, "nearest_neighbours_Å": {"Ti–N": 2.02, "Ti–Se": 2.57}, "neighbours": {"Ti1": "2 N at 2.02 Å (149° apart), 2 Se at 2.57 Å and 10 Ti (4 at 2.90, 4 at 3.00 and 2 at 3.25 Å) [1 more Se at 3.29 Å]", "Ti2": "2 N at 2.15 Å (98° apart), 3 Se (2 at 2.63 and 1 at 2.67 Å) and 10 Ti at 2.81 to 3.25 Å", "N": "6 Ti (2 at 2.02 and 4 at 2.15 Å)", "Se": "8 Ti (2 at 2.57, 4 at 2.63 and 2 at 2.67 Å)"}, "lowest_mixture_of_other_formulas": [{"formula": "Ti2N", "space_group": "P4_2/mnm", "share_of_atoms": 0.6, "formation_energy_eV_per_atom": -1.458, "structure_is_from": "the Materials Project"}, {"formula": "TiSe", "space_group": "P-6m2", "share_of_atoms": 0.4, "formation_energy_eV_per_atom": -1.281, "structure_is_by_analogy": true}], "energy_above_that_mixture_meV_per_atom": 45}, "structure": {"cell": {"a": 3.248, "b": 10.576, "c": 7.805}, "sites": [["Ti", "4c", 0, 0.0509, 0.25], ["Ti", "8f", 0, 0.3739, 0.056], ["N", "4a", 0, 0, 0], ["Se", "4c", 0, 0.7397, 0.25]], "relaxed_in": "r²SCAN", "before_relaxation": {"source": "a calculated one from the Alexandria database", "space_group": "Cmcm", "cell": {"a": 3.241, "b": 10.679, "c": 7.868}, "sites": [["Ti", "4c", 0, 0.0501, 0.25], ["Ti", "8f", 0, 0.3745, 0.0547], ["N", "4a", 0, 0, 0], ["Se", "4c", 0, 0.7402, 0.25]]}}, "notes_on_the_results": {"notes": ["Through its 2 N and 2 Se, Ti1 shares edges with 6 Ti, and corners with 12 Ti (Ti–N/Se–Ti 78 to 180°). Through its 2 N and 3 Se, Ti2 shares edges with 9 Ti, and corners with 13 Ti (Ti–N/Se–Ti 88 to 180°).", "No lower state came from starting with parallel or opposed spins."]}, "run_times": {"relaxation_and_ground_state": ["The learned potential PET-MAD, first guess at the structure, which DFT may not use (10 atoms): 19 s on 4 vCPUs (AMD EPYC).", "r²SCAN single point, 9 runs (10 atoms): from 8 s (80 k-points, spin-polarised) to 34 s (288 k-points, spin-polarised, light settings) on 4 vCPUs (AMD EPYC), summing to 3.0 min.", "r²SCAN single point, 3 runs (spin-polarised, light settings): from 11 s (20 atoms, 144 k-points) to 13 s (10 atoms, 288 k-points) on 16 vCPUs (AMD EPYC), summing to 36 s.", "r²SCAN relaxation, 2 runs (10 atoms): 11 s (288 k-points, 6 steps) and 16 s (750 k-points, 5 steps) on 16 vCPUs (AMD EPYC).", "r²SCAN single point with band energies (10 atoms, 400 k-points, bands at 301 k-points): 12 s on 16 vCPUs (AMD EPYC).", "Together these used 33 vCPU-minutes."]}}